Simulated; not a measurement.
{"formula": "CrP", "space_group": "P6_3/mmc", "property": "electric field gradients and quadrupole couplings", "method": {"name": "r²SCAN", "program": "dft", "known_error": "In our tests on 74 crystals, none a known magnet or with a U, 83 quadrupole couplings lay typically 10% from the measured ones, but small ones can be far off, and in four salts with nearly degenerate d orbitals Fe's Mössbauer splittings were mostly 1.6 to 3 times too large."}, "notes": ["The gradients are for atoms at rest. Vzz is the tensor's principal value of largest size. A coupling is the size of eQVzz/h, for the isotope's tabulated quadrupole moment Q (Stone, IAEA, INDC(NDS)-0833, 2021).", "The gradients are those of the magnetic state, whose order, uneven filling of the orbitals or slight distortion can give a site a gradient or an asymmetry that the structure's symmetry forbids. Where it makes a site's atoms differ, the largest is given. An NQR line leaves out the hyperfine field of that order, which would split it.", "The remaining notes are on the crystal's structure and ground state.", "r²SCAN puts the magnetic metals Cr, Fe and Co too low in energy beside many of their compounds, so one that has been made can seem unstable, most of all where that element is among its competing phases.", "A non-collinear magnetic order, of which none was calculated, may be lower.", "r²SCAN can give a metal moments that are too large, or that the real one lacks, and can choose the wrong order."], "caution": "Some of these results are doubtful; see the notes after them.", "values": {"sites": {"Cr": {"Vzz_1e21_V_per_m2": -3.72, "asymmetry": 0.6, "Vzz_axis": "at 43° to its shortest bond (to P)", "isotope": "53Cr", "quadrupole_coupling_size_MHz": 13.5, "highest_NQR_line_MHz": 7.14}, "P": {"Vzz_1e21_V_per_m2": 0.34, "asymmetry": 0.86}}}, "structure": {"cell": {"a": 3.45, "c": 5.646}, "sites": [["Cr", "2a", 0, 0, 0], ["P", "2c", "1/3", "2/3", 0.25]], "relaxed_in": "r²SCAN", "starting_structure": "a guess, made by putting other elements into another crystal's structure, and relaxing or resizing it with learned potentials"}, "ground_state": {"method": "r²SCAN", "program": "dft", "energy_above_hull_meV_per_atom": 10, "magnetic_order": "antiferromagnetic"}, "notes_on_the_results": {"notes": ["By Löwdin's projections, Cr's d orbitals hold 5.01 electrons, and dxy + dx²−y² − (dxz + dyz)/2 − dz² is −0.09, with z along the axis of Vzz. These counts move charge from anions to cations, so they compare only between sites with like neighbours, and to about 0.03 electron. A positive imbalance makes Vzz more positive, but uneven p orbitals, which aren't counted, often outweigh it.", "At P, a coarser mesh of k-points may change the gradient by up to a quarter, or by 0.04 × 10²¹ V/m² where it is small.", "Where the asymmetry is near 1, Vzz's sign and axis say little.", "The remaining notes are on the crystal's structure and ground state.", "The crystal lies 10 meV per atom above another structure of this formula, one from the Materials Project in space group Pnma.", "In its magnetic order, a distortion strains the crystal by up to 2.8% and shifts atoms by up to 0.05 Å, which is averaged out in the structure that is given."]}, "run_times": {"this_property": ["r²SCAN single point with electric field gradients, 2 runs (8 atoms, spin-polarised): 38 s (1,536 k-points) and 68 s (3,400 k-points) on 16 vCPUs (Intel Xeon).", "r²SCAN single point (8 atoms, 720 k-points, spin-polarised): 24 s on 16 vCPUs (Intel Xeon).", "Together these used 35 vCPU-minutes."]}}